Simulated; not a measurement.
{"formula": "Ca3IrIn3Ge2", "space_group": "P-62m", "property": "Bader charges", "method": {"name": "r²SCAN, with Bader's analysis of the density", "program": "our DFT code", "known_error": "In our tests on over 100 crystals, our DFT code's and VASP's mean charges of an element differed by 0.01 e in the median, and by about 0.3 e at most, in perchlorates, where our DFT code's match a calculation with all the electrons."}, "notes": ["A Bader charge is not an oxidation state: in a salt it's usually smaller, and in an alloy it also counts how the atoms share the space.", "Our own script averages the atoms' charges, and gives any maximum of the density on a bond between two like atoms of a non-metal or metalloid to those atoms.", "Electrons between the atoms, as in an electride, count as an atom's unless the density has a maximum there.", "The values leave out spin–orbit coupling."], "values": {"mean_charges_e": {"Ca": 1.37, "Ir": -1.65, "In": 0.13, "Ge": -1.41}, "mean_basin_volumes_Å3": {"Ca": 14.1, "Ir": 28.9, "In": 23.4, "Ge": 31.6}}, "structure": {"cell": {"a": 7.333, "c": 4.397}, "sites": [["Ca", "3f", 0.413, 0, 0], ["Ir", "1a", 0, 0, 0], ["In", "3g", 0.7577, 0, 0.5], ["Ge", "2d", "1/3", "2/3", 0.5]], "relaxed_in": "r²SCAN", "starting_structure": "a calculated one from the Alexandria database"}, "ground_state": {"method": "r²SCAN", "program": "our DFT code", "energy_above_hull_meV_per_atom": 34, "magnetic_order": "none"}, "run_times": {"this_property": ["Our DFT code, r²SCAN single point with Bader charges (9 atoms, 539 k-points): 35 s on 4 vCPUs (AMD EPYC)."]}}